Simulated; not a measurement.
{"formula": "MgTi2O4", "space_group": "I4_1/a", "property": "surface energy and band edges", "of": {"face": "(0 0 1)", "termination": "half a plane of Ti2O4, with Mg at 1.08 Å beneath it as cut"}, "method": {"name": "r²SCAN+U (U = 1.4 eV on Ti) on a slab", "program": "dft"}, "notes": ["The cut leaves half of one plane on each side, and a face that ends in a whole plane can have very different values.", "The cut breaks 21.9 Ti–O (1.99 to 2.11 Å) and 5.5 Mg–O (1.99 Å) bonds per nm², for the two new faces together.", "In the slab, the orbitals that have a U started from the crystal's own filling. The free atoms were slightly shaken. The outer ions' other fillings weren't searched, and one may lie lower.", "The slab is bare and stoichiometric. A learned potential (PET-OMat) chose its cut and starting positions, from which r²SCAN+U relaxed it.", "The remaining notes are on the crystal's structure and ground state.", "r²SCAN+U can choose the wrong magnetic order, or give one to a crystal that really has none.", "A U can give moments to a compound with one d electron that really has none, as it does the metal SrVO₃, and VO₂, whose ions really pair.", "With a U, an order of the d orbitals can distort a crystal far more than it really does."], "caution": "Some of these results are doubtful; see the notes after them.", "values": {"surface_energy_J_per_m2": null, "ionisation_energy_eV": null, "electron_affinity_eV": null}, "structure": {"origin_choice": 2, "cell": {"a": 6.038, "c": 8.625}, "sites": [["Mg", "4a", 0, 0.25, 0.125], ["Ti", "8d", 0, 0, 0.5], ["O", "16f", 0.0116, 0.0211, 0.7442]], "relaxed_in": "r²SCAN+U (U = 1.4 eV on Ti)", "starting_structure": "a calculated one from the Materials Project", "slab": {"atoms": 56, "thickness_A": 17.3, "surface_cell": {"a": 6.04, "b": 6.04, "gamma": 90.0}}}, "ground_state": {"method": "r²SCAN+U", "program": "dft", "energy_above_hull_meV_per_atom": 0, "magnetic_order": "antiferromagnetic"}, "notes_on_the_results": {"notes": ["The slab, or the cell that it's set against, may not have kept the crystal's state of spins and orbitals. So its figures are unreliable, and none is given as a value.", "The remaining notes are on the crystal's structure and ground state.", "The crystal's relaxation began in space group Fd-3m with 14 atoms in the primitive cell, and didn't keep that symmetry."], "on_the_method": {"known_error": "None applies, since it gives no value."}}, "run_times": {"this_property": ["The learned potential PET-OMat, first guess at the structure, which DFT may not use (28 atoms): 9 s on 4 vCPUs (Intel Xeon).", "The learned potential PET-OMat, screening and relaxations of candidate slabs, 4 runs: from 88 s (at most 96 atoms, 1 face) to 8.2 min (at most 200 atoms, 8 faces) on 16 vCPUs, summing to 15 min.", "r²SCAN+U single point, with its SCF unconverged, 3 runs (140 atoms, spin-polarised, cell with vacuum): from 53 min (15 k-points) to 3.0 h (16 k-points) on 32 vCPUs, summing to 5.3 h.", "r²SCAN+U single point, out of memory, 3 runs (140 atoms, spin-polarised, cell with vacuum): from 16 s (15 k-points) to 12 min (54 k-points) on 32 vCPUs, summing to 13 min.", "r²SCAN+U relaxation in a fixed cell, 4 runs (spin-polarised): from 8.9 min (28 atoms, 128 k-points, 6 steps) to 1.7 h (84 atoms, 9 k-points, cell with vacuum, 14 steps) on 16 vCPUs (AMD EPYC), summing to 2.3 h.", "r²SCAN+U relaxation in a fixed cell, 4 runs (spin-polarised, cell with vacuum): from 1.7 h (140 atoms, 9 k-points, 8 steps) to 5.0 h (84 atoms, 12 k-points, 15 steps) on 32 vCPUs (AMD EPYC), summing to 12 h.", "r²SCAN+U single point, 10 runs (spin-polarised): from 38 s (28 atoms, 100 k-points) to 54 min (84 atoms, 16 k-points, cell with vacuum) on 16 vCPUs, summing to 2.0 h.", "r²SCAN+U single point, 4 runs (spin-polarised, cell with vacuum): from 41 min (140 atoms, 16 k-points) to 1.9 h (140 atoms, 15 k-points) on 32 vCPUs, summing to 5.1 h.", "r²SCAN+U single point with band energies, 2 runs (140 atoms, spin-polarised, cell with vacuum): 69 min (16 k-points, bands at 20 k-points) and 2.0 h (15 k-points, bands at 17 k-points) on 32 vCPUs.", "r²SCAN+U single point with band energies (28 atoms, 32 k-points, bands at 1 k-point, spin-polarised): 59 s on 4 vCPUs (AMD EPYC).", "r²SCAN+U single point with band energies (28 atoms, 64 k-points, bands at 1 k-point, spin-polarised): 24 s on 16 vCPUs (AMD EPYC).", "HSE06 single point with band energies (28 atoms, 32 k-points, bands at 3 k-points, spin-polarised): 13 min on 16 vCPUs (AMD EPYC).", "HSE06 single point, with its SCF unconverged, 4 runs (84 atoms, spin-polarised, cell with vacuum): from 11 min (6 k-points) to 23 min (4 k-points) on 32 vCPUs (AMD EPYC), summing to 68 min.", "r²SCAN+U relaxation in a fixed cell, with its SCF unconverged, 2 runs (spin-polarised, cell with vacuum): 13 min (56 atoms, 16 k-points) and 26 min (84 atoms, 12 k-points) on 16 vCPUs (AMD EPYC).", "Together these used 943 vCPU-hours.", "These runs were for 6 cuts of its faces together."]}}